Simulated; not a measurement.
{"formula": "Be2Sn2As3P", "space_group": "C2", "property": "Mössbauer parameters", "of": {"nucleus": "119Sn"}, "method": {"name": "r²SCAN", "program": "dft", "known_error": "In our tests its isomer shifts missed 27 measured ones by 0.12 mm/s on average, and its splittings were typically a quarter off, and too large for tin(II)."}, "notes": ["The parameters are for atoms at rest. The splitting has the sign of eQVzz, for the excited nucleus's tabulated quadrupole moment Q of −132 mb (Stone, IAEA, INDC(NDS)-0833, 2021).", "The isomer shift is against CaSnO₃ or SnO₂, from the density at the nucleus by a straight line that is fitted to measured shifts. How well it ranks similar crystals hasn't been tested.", "Spin–orbit coupling is left out, which can move the gradients at and beside Sn. In our tests it moved some heavy elements' by next to nothing, and Bi's in Bi₂Se₃ by over half.", "Where the asymmetry is near 1, the signs and Vzz's axis say little."], "structure": {"cell": {"a": 12.473, "b": 5.562, "c": 5.56, "beta": 116.28}, "sites": [["Be", "4c", 0.1214, 0, 0.3804], ["Sn", "4c", 0.1241, 0.4877, 0.87], ["As", "2a", 0, 0.7955, 0], ["As", "4c", 0.2499, 0.7439, 0.6951], ["P", "2b", 0, 0.1954, 0.5]], "relaxed_in": "r²SCAN", "starting_structure": "a calculated one from the Open Quantum Materials Database"}, "values": {"sites": {"Sn": {"isomer_shift_mm_per_s": 1.76, "quadrupole_splitting_mm_per_s": -0.13, "Vzz_1e21_V_per_m2": 1.37, "asymmetry": 0.9, "Vzz_axis": "at 56° to its shortest bond (to P)"}}}, "ground_state": {"method": "r²SCAN", "program": "dft", "energy_above_hull_meV_per_atom": 3, "magnetic_order": "none"}, "notes_on_the_results": {"notes": ["By Löwdin's projections, Sn's valence shell holds 1.30 s and 2.22 p electrons, of which the p orbital along the axis of Vzz holds 0.74 electrons, and the two across it 0.74 each on average. These counts move charge from anions to cations, so they compare only between sites with like neighbours, and to about 0.03 electron. So small an imbalance says little about the gradient. In a few test crystals an s electron was worth about +3.6 mm/s of shift, and a p electron −0.4.", "The remaining notes are on the crystal's structure and ground state.", "At its size, the gap in r²SCAN is typically 20 to 40% too narrow, by our tests, and can be under half the real one."]}, "run_times": {"this_property": ["r²SCAN single point with electric field gradients (8 atoms, 245 k-points): 13 s on 4 vCPUs (AMD EPYC).", "r²SCAN single point (8 atoms, 245 k-points): 18 s on 4 vCPUs (AMD EPYC).", "Together these used 2.1 vCPU-minutes."]}}